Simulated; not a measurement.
{"formula": "NaLi2RuH5", "space_group": "Immm", "property": "relaxed structure and formation energy", "method": {"name": "r²SCAN", "program": "dft", "known_error": "On compounds other than oxides and halides in our tests, it missed measured formation enthalpies by 0.06 eV per atom and volumes by 1.6% on average. Its competing phases and elements may have used any of our builds. Put on one zero, their energies agreed within 0.13 meV per atom in nine of ten, but about one magnetic run in fifty ended in another state."}, "notes": ["A learned potential took the relaxation's first steps, and DFT finished it. No distortion of lower symmetry was looked for, except any that an order of spins or orbitals brings, so the crystal may be unstable against one.", "The hull is built from a list of measured and predicted phases of these elements, in the same method. Most of those were relaxed by a learned potential and then loosely by DFT, which in a few left the potential's cell as it was.", "In our tests the cohesive energies of 22 transition metals missed by 0.4 eV per atom on average, and a compound carries its elements' errors in proportion.", "The formation energy leaves out zero-point energy, which matters with so much hydrogen.", "A label such as H1 counts that element's sites, in the structure's order.", "The formation energy is relative to bcc Na, bcc Li, hcp Ru and H₂ molecules.", "Our list of phases has no other structure of this formula, so none was compared."], "structure": {"cell": {"a": 3.425, "b": 5.103, "c": 9.325}, "sites": [["Na", "2a", 0, 0, 0], ["Li", "4j", 0.5, 0, 0.286], ["Ru", "2c", 0.5, 0.5, 0], ["H", "2d", 0.5, 0, 0.5], ["H", "8l", 0, 0.2318, 0.3669]], "relaxed_in": "r²SCAN", "before_relaxation": {"source": "a calculated one from the Alexandria database", "space_group": "Immm", "cell": {"a": 3.442, "b": 5.106, "c": 9.284}, "sites": [["Na", "2a", 0, 0, 0], ["Li", "4j", 0.5, 0, 0.2836], ["Ru", "2c", 0.5, 0.5, 0], ["H", "2d", 0.5, 0, 0.5], ["H", "8l", 0, 0.2315, 0.3651]]}}, "values": {"formation_energy_eV_per_atom": -0.393, "energy_above_hull_meV_per_atom": 32, "cohesive_energy_eV_per_atom": 2.86, "band_gap_eV": 0.98, "gap_is_direct": false, "least_direct_gap_eV": 1.63, "density_g_per_cm3": 2.91, "volume_Å3_per_atom": 9.05, "magnetic_order": "none", "dimensions_of_bonding": 3, "is_polar": false, "nearest_neighbours_Å": {"Ru–H": 1.71, "Li–H": 1.98, "Na–H": 2.52}, "neighbours": {"Na": "10 H (8 at 2.52 and 2 at 2.55 Å)", "Li": "7 H (2 at 1.98, 1 at 2.00 and 4 at 2.21 Å)", "Ru": "6 H at 1.71 Å [RuH₆ octahedron]", "H1": "2 Ru at 1.71 Å (180° apart), 2 Li at 2.00 Å and 2 Na at 2.55 Å", "H2": "1 Ru at 1.71 Å, 3 Li (1 at 1.98 and 2 at 2.21 Å) and 2 Na at 2.52 Å"}, "shortest_distances_of_other_pairs_Å": {"Li–Ru": 2.63, "Na–Ru": 3.07, "Li–Li": 3.15, "Na–Li": 3.17, "Na–Na": 3.43, "Ru–Ru": 3.43}, "lowest_mixture_of_other_formulas": [{"formula": "Li4RuH6", "space_group": "R-3c", "share_of_atoms": 0.611, "formation_energy_eV_per_atom": -0.491, "structure_is_from": "the Materials Project"}, {"formula": "Na3RuH7", "space_group": "P4_2/mnm", "share_of_atoms": 0.244, "formation_energy_eV_per_atom": -0.336, "structure_is_from": "the Materials Project"}, {"formula": "Na4RuH6", "space_group": "R-3c", "share_of_atoms": 0.122, "formation_energy_eV_per_atom": -0.351, "structure_is_from": "the Materials Project"}, {"formula": "Ru", "share_of_atoms": 0.022}], "energy_above_that_mixture_meV_per_atom": 32}, "notes_on_the_results": {"notes": ["Through its 10 H, Na shares faces with 2 Na, 4 Li and 4 Ru, edges with 4 Li, and corners with 2 Na and 8 Li. Through its 7 H, Li shares faces with 2 Na and 2 Ru, edges with 2 Na and 6 Li, and corners with 4 Na, 1 Li and 2 Ru. Through its 6 H, Ru shares faces with 4 Na and 4 Li, and corners with 4 Li and 2 Ru (Ru–H–Ru 180°).", "No moments survive from a start with parallel spins.", "The band gap is indirect, from the zone-boundary point k = (0, 0, 1) to a point near k = (0.51, 0, 0). The least direct gap lies at the zone-boundary point k = (0.5, 0.5, 0.5). Here k is in the reciprocal axes of the conventional cell.", "At its size, the gap in r²SCAN is typically 20 to 40% too narrow, by our tests, and can be under half the real one."]}, "run_times": {"relaxation_and_ground_state": ["The learned potential PET-MAD, first guess at the structure, which DFT may not use (9 atoms): 19 s on 4 vCPUs (Intel Xeon).", "r²SCAN single point, 3 runs (9 atoms): from 9 s (120 k-points, spin-polarised) to 10 s (480 k-points) on 4 vCPUs (Intel Xeon), summing to 29 s.", "r²SCAN relaxation (9 atoms, 240 k-points, 7 steps): 15 s on 4 vCPUs (Intel Xeon).", "r²SCAN single point with band energies, 2 runs (9 atoms, 300 k-points): 11 s (bands at 16 k-points) and 16 s (bands at 249 k-points) on 4 vCPUs (Intel Xeon).", "Together these used 6.0 vCPU-minutes."]}}